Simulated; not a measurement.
{"material": "amorphous Si₆₂Ca₃₈ oxynitride with 22% N", "nominal_atomic_percent": {"Ca": 15.45, "N": 13.05, "O": 46.29, "Si": 25.21}, "how_its_cells_were_made": "The learned potential PET-MAD-S 1.6 cooled 6 melts of about 100 atoms (starting temperature 3800 to 4100 K) at 85 to 90 K/ps, with its pressure corrected to DFT's, to 45% of their starting temperature, and then to 300 K in a few ps. VASP, in r²SCAN+rVV10 without spin, then relaxed each glass's atoms and volume at 0 K. Springs kept the hot anions from pairing. So fast a quench leaves more disorder than a real glass has, and the composition may really crystallise or unmix.", "cell": "Number 4 of 6. One cell's values scatter about the glass's.", "atoms_in_the_cell": {"Ca": 15, "N": 12, "O": 45, "Si": 24}, "structure": {"method": "A learned potential's quench, last relaxed in r²SCAN+rVV10 by our DFT code.", "cubic_cell_side_angstrom": 11.008, "positions_angstrom": {"Ca": [[8.92, 2.9, 6.26], [0.37, 8.55, 10.09], [8.78, 9.98, 4.89], [10.82, 0.64, 8.09], [1.2, 3.66, 1.14], [6.99, 2.75, 8.87], [5.14, 9.89, 3.9], [4.55, 2.51, 0.24], [7.54, 5.39, 3.39], [0.29, 1.25, 4.34], [3.43, 9.27, 0.44], [4.17, 5.27, 3.07], [4.33, 1.46, 7.22], [6.79, 7.16, 6.31], [3.54, 6.05, 10.1]], "N": [[1.44, 8.51, 1.54], [9.95, 4.02, 2.36], [6.04, 6.81, 0.12], [9.24, 10.26, 9.2], [1.67, 10.5, 9.17], [1.1, 6.38, 10.84], [2.5, 1.56, 5.42], [4.52, 3.25, 4.4], [10.12, 9.23, 3.06], [2.79, 0.61, 0.58], [2.23, 2.48, 2.77], [2.74, 3.25, 7.6]], "O": [[9.62, 6.67, 2.14], [5.16, 9.03, 1.75], [10.3, 4.35, 10.78], [11.01, 10.49, 5.92], [7.2, 8.95, 10.29], [2.91, 8.18, 9.39], [5.38, 4.36, 1.47], [10.3, 5.63, 4.49], [1.54, 8.96, 4.32], [6.44, 10.66, 8.07], [5.49, 8.98, 6.0], [10.74, 7.85, 5.9], [5.85, 6.73, 2.88], [6.77, 0.27, 4.39], [8.34, 7.37, 4.65], [7.53, 6.56, 8.77], [9.56, 8.67, 0.4], [10.06, 6.4, 9.1], [0.88, 4.59, 8.81], [7.25, 3.06, 4.52], [6.5, 1.57, 10.74], [8.66, 4.13, 8.32], [6.04, 2.91, 6.8], [8.16, 9.23, 6.89], [5.61, 8.08, 8.48], [5.77, 4.39, 9.92], [7.26, 1.77, 2.28], [2.81, 3.91, 10.42], [7.83, 4.82, 0.75], [1.22, 2.05, 9.66], [9.11, 1.35, 4.32], [8.89, 2.39, 0.36], [3.28, 6.52, 1.31], [1.83, 8.81, 7.0], [7.64, 8.33, 2.03], [0.19, 2.52, 6.43], [3.79, 0.63, 3.22], [1.21, 10.94, 2.71], [8.26, 10.86, 0.76], [8.58, 0.98, 7.35], [6.17, 5.21, 5.29], [1.1, 5.77, 2.51], [9.0, 6.04, 6.69], [3.76, 1.41, 9.34], [3.98, 10.09, 7.79]], "Si": [[10.52, 5.5, 2.87], [6.24, 5.04, 0.3], [0.8, 9.09, 5.78], [9.27, 8.28, 2.01], [1.79, 2.63, 6.45], [9.19, 3.9, 0.87], [6.14, 7.76, 1.68], [2.6, 9.37, 8.33], [3.36, 2.12, 4.05], [0.78, 9.33, 2.86], [8.83, 5.7, 8.28], [1.7, 6.86, 1.33], [0.11, 5.47, 9.92], [5.85, 3.61, 5.35], [2.39, 0.82, 9.96], [2.0, 3.43, 9.1], [6.63, 7.57, 9.69], [2.47, 0.88, 2.17], [8.57, 9.76, 10.62], [9.64, 6.82, 5.4], [5.47, 9.45, 7.54], [7.58, 1.55, 3.85], [8.13, 10.5, 7.88], [7.68, 1.36, 0.77]]}}, "density": {"method": "The volume that VASP's r²SCAN+rVV10 gave after the learned potential's quench.", "known_error": "It was 4% from the measured density (root mean square) in 45 oxide glasses and dense films.", "g_per_cm3": 2.69}, "thermal_conductivity": {"method": "Calculated by the harmonic theory of Allen and Feldman, in r²SCAN+rVV10 without spin, by our plane-wave PAW DFT code. That relaxed the cell's atoms again at its volume, to 0.003 eV/Å, and found its force constants by perturbation theory, at 500 eV and Γ. They were interpolated to 4×4×4 wavevectors, with the long-ranged forces of the Born charges. A mode's diffusivity sums its couplings to the others by the heat flux, and we gave that sum's delta function a Gaussian's standard deviation of 1.4 meV, which is four spacings of the lower half of the modes. The modes have Bose–Einstein statistics, and the structure is frozen at every temperature. Anharmonicity, the long free paths of sound waves, any electrons' heat and a film's interfaces are left out.", "known_error": "It usually reads low, and it failed its check on films. For about 55 bulk oxide glasses at room temperature, it gave a median 0.8 of the measured value, and 0.65 to 1.1 for eight in ten. About a quarter of those were measured as diffusivities, which we multiplied by our own heat capacities. For 19 oxide and nitride films the median was 0.8 too, but that range was 0.5 to 1.6, and it predicted the changes between one laboratory's films no better than assuming none. In–Zn and In–Ga–Zn oxides read 0.45 to 0.75, and no oxide of Hf or Zr could be checked. Other temperatures are nearly unchecked, and the cold values can be much lower still, as Si₃N₄'s was at 100 K.", "at_300_k_w_per_m_k": 0.896, "along_x_y_and_z_at_300_k_w_per_m_k": [0.85, 0.826, 1.01], "by_temperature_w_per_m_k": {"100 K": 0.47, "150 K": 0.645, "200 K": 0.76, "250 K": 0.839, "300 K": 0.896, "400 K": 0.971, "500 K": 1.02, "600 K": 1.05}}, "dielectric_response": {"method": "Perturbation theory in r²SCAN+rVV10 by our DFT code, on a shifted 2×2×2 mesh, with the ions' part from the harmonic modes at Γ. One soft mode can dominate that part in a cell.", "known_error": "These weren't themselves checked against measurements. In 356 oxide cells both constants were a median 2% above those of a method in VASP, whose static constant erred by about 25% against measured oxides. That one was 1.6 to 1.8 times too high for five of nine films with much La or Zr, and only 0.4 to 0.6 of the four highest measured constants, those of Nb₂O₅, SrTa₂O₆, LaLuO₃ and a bismuth borate.", "electronic_dielectric_constant": 2.82, "static_dielectric_constant": 8.8, "mean_born_charges_e": {"Ca": 2.34, "N": -2.13, "O": -1.85, "Si": 3.06}}, "run_times": ["r²SCAN+rVV10 relaxation, perturbation theory with a field and Allen–Feldman sums in our DFT code (96 atoms): 371 s on 16 vCPUs (AMD EPYC)."]}